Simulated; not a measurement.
{"formula": "ScPSe3S", "space_group": "P-1", "property": "point defect", "of": {"defect": "interstitial S"}, "method": {"name": "r²SCAN+rVV10 supercell at one k-point, searched from several starting structures in PBEsol, corrected for its size, and set against HSE06's band edges", "program": "VASP 6.6.1, with our DFT code for the band edges and the permittivity, and pydefect 0.10.1 for the correction"}, "notes": ["Charges from +2 to −2 were calculated, in a supercell of 48 atoms whose images lie 10.5 Å apart. There, at one mean-value k-point, away from Γ, VASP relaxed 16 defect structures with PBEsol, and then, with r²SCAN+rVV10, the best at each charge that the defect held. A relaxation stops, often at its first step in the second functional, once it is predicted to gain under 4 meV more in the first or 8 meV in the second, and that gain is counted. One that runs out of steps may have up to 50 meV left. The size correction (after Kumagai and Oba) uses a static permittivity of 5.7 to 13.4 by axis.", "Each charge's spin was chosen at a k-point that splits degenerate levels, and in PBEsol unless another came close there, so a higher one may be the true one. Only its likeliest places were calculated, so a lower one may have been missed. Only the nearest neighbours are listed, so longer bonds may be left out.", "The remaining notes are on the crystal's structure and ground state.", "The gap in r²SCAN+rVV10 is typically 20 to 30% too narrow, by our tests."], "caution": "Some of these results are doubtful; see the notes after them.", "structure": {"cell": {"a": 6.499, "b": 6.728, "c": 6.955, "alpha": 84.63, "beta": 89.45, "gamma": 78.54}, "sites": [["Sc", "2i", 0.2114, 0.1869, 0.0653], ["P", "2i", 0.3133, 0.7764, 0.8094], ["Se", "2i", 0.0642, 0.0531, 0.7401], ["Se", "2i", 0.119, 0.5439, 0.787], ["Se", "2i", 0.4127, 0.2636, 0.374], ["S", "2i", 0.4138, 0.7886, 0.0874]], "relaxed_in": "r²SCAN+rVV10", "starting_structure": "a calculated one from the Open Quantum Materials Database"}, "values": {"host_band_gap_eV": 2.0, "stable_charges": [2, 0], "further_charges_may_be_stable": true, "transition_levels": [{"charges": "+2/0", "above_valence_band_eV": 0.4, "below_conduction_band_eV": 1.6}], "formation_energy_with_fermi_level_at_valence_band_top_eV": {"+2": 0.4, "+1": 0.88, "0": 1.19}, "formation_energy_with_fermi_level_in_mid_gap_eV": 1.19, "growth_for_these_energies": {"favours_the_defect": "most", "chemical_potentials_from_elements_at_0_K_eV": {"S": -0.37}, "in_equilibrium_with": ["solid ScPSe₄ (structure by analogy)", "solid P₂Se₇ (structure by analogy)", "solid P₂Se₃ (structure by analogy)", "solid Sc₂S₃ from the Materials Project"]}, "capture_of_a_carrier": {"charge_before": 2, "captures": "electron", "zero_phonon_line_eV": 1.52, "relaxation_energy_eV": 0.57, "mean_phonon_energy_meV": 21, "huang_rhys_factor": 26.7, "classical_barrier_to_nonradiative_capture_eV": 0.39, "emission_peak_if_radiative_eV": 0.94, "emission_width_at_300_K_eV": 0.42}}, "ground_state": {"method": "r²SCAN+rVV10", "program": "our DFT code", "energy_above_hull_meV_per_atom": 5, "magnetic_order": "none"}, "notes_on_the_results": {"notes": ["Aligned by the mean electrostatic potential, HSE06's valence-band top lies 0.27 eV below r²SCAN+rVV10's, and its conduction-band bottom 0.31 eV above r²SCAN+rVV10's, whose gap is 1.42 eV with the supercell's settings. Unless it is said below, a deep level stays put while those edges move, so its depth changes by that edge's shift.", "The level (+2/0) takes more than one electron at once, but there the charge +1 lies 0.09 eV higher, so near that a negative U isn't shown.", "At a charge of −2, it has 1 Se at 2.24 Å, 1 P at 2.47 Å and 1 Sc at 2.61 Å, and one Se atom has moved 1.0 Å away from it. At a charge of 0, it has 1 S at 2.04 Å and 1 P at 2.08 Å, and one Se atom has moved 0.8 Å away from it. At a charge of +2, it has 1 S at 2.07 Å and 1 Se at 2.49 Å.", "These energies put the crystal 5 meV per atom above its competing phases of other formulas, which is within the functional's error, so it is taken as level with them, which narrows the chemical potentials' range or fixes them. From its element at 0 K, whatever else that would form, it costs 0.37 eV less.", "At a charge of +2 the defect can capture an electron from the conduction-band bottom, which frees 1.52 eV. The atoms then move, by 6.7 amu^½ Å in mass-weighted distance, and give 0.57 eV to phonons, so the emission peaks at 0.94 eV. Of that relaxation, 0.05 eV is the correction for the cell's size, mostly for the ions' polarisation beyond it. The motion and its forces are only those within the cell. By the forces that set off that motion, the phonons' mean energy is 21 meV, and so the Huang–Rhys factor is 27. That makes the band 0.26 eV wide at half its height in the cold, and 0.42 eV at 300 K. The two states' parabolas cross 0.39 eV up, which is the classical barrier to capture without light. Any error in HSE06's gap passes into these energies. This capture is at the level (+2/+1), 0.49 eV above the valence-band top and 1.52 eV below the conduction-band bottom. That isn't among the levels above, since the state at a charge of +1 misses being stable by 0.09 eV where it comes nearest. In that state, with one unpaired electron and 62% of the atoms' spin on one Se and one S, it has 1 S at 2.10 Å and 1 Se at 2.61 Å. Stiff modes rule the phonons' mean energy, so the Huang–Rhys factor is a lower bound. In our tests in GaN, this method's emission peaks were 0.15 to 0.9 eV too low.", "Not every starting structure settled in the search for a distortion that traps a hole at a charge of −2, so a lower state at a charge of −1 may have been missed.", "The energy at a charge of −2 turns on whether one of its orbitals shifts with a band edge from r²SCAN to HSE06, so neither that nor its levels are settled. The charge −1 misses being stable by 0.30 eV. But its electron is taken to move with the conduction-band bottom from r²SCAN to HSE06, which adds 0.31 eV, while those at −2 aren't, in much the same structure. So it may be stable, and its energy and levels aren't settled. Whether a charge more negative than 0 is stable isn't known, since that turns on an energy that this method can't give.", "These numbers aren't settled, and are only for information. With the Fermi level at the valence-band top, the formation energy came out at 3.42 eV at a charge of −1 and 5.05 eV at −2. Counted from the valence-band top, the runs put the level (0/−2) at 1.93 eV."], "on_the_method": {"known_error": "This sort of defect wasn't checked systematically, but donors' levels deeper than 0.1 eV were 0.4 eV from measured ones on average, and anion vacancies' 0.6 eV; formation energies were 0.5 eV off for Schottky and Frenkel pairs, nearly all in halides, and a like calculation of neutral oxygen vacancies was 0.8 eV off."}}, "run_times": {"this_property": ["Our DFT code, r²SCAN single point (12 atoms, 36 k-points): 13 s on 4 vCPUs (AMD EPYC).", "Our DFT code, r²SCAN single point (12 atoms, 144 k-points): 13 s on 16 vCPUs (AMD EPYC).", "Our DFT code, r²SCAN single point with band energies (12 atoms, 36 k-points, bands at 101 k-points): 11 s on 16 vCPUs (AMD EPYC).", "Our DFT code, r²SCAN single point with band energies (12 atoms, 36 k-points, bands at 22 k-points): 18 s on 4 vCPUs (AMD EPYC).", "Our DFT code, HSE06 single point with band energies (12 atoms, 60 k-points, bands at 2 k-points): 2.8 min on 32 vCPUs (Intel Xeon).", "Our DFT code, r²SCAN single point with band energies (12 atoms, 72 k-points, bands at 4 k-points): 15 s on 4 vCPUs (AMD EPYC).", "Our DFT code, r²SCAN DFPT Γ-point phonons, permittivity and Born charges with their ground state (12 atoms, 60 k-points, further k-points of its own for the field's response): 69 s on 16 vCPUs (AMD EPYC).", "pydefect, finite-size charge corrections, 17 runs: 2 to 3 s each on 4 vCPUs (AMD EPYC), summing to 37 s.", "Its runs, timed or not, include those on the perfect crystal, and any on an element, but not those behind its hull of competing phases."]}}